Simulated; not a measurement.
{"formula": "Cs2MoI4Cl2", "space_group": "P-1", "property": "relaxed structure and formation energy", "method": {"name": "r²SCAN+U+rVV10 (U = 2.7 eV on Mo)", "program": "dft", "known_error": "On oxides and halides with a U in our tests, it missed measured formation enthalpies by 0.03 eV per atom and volumes by 2% on average. Its competing phases and elements may have used any of our builds. Put on one zero, their energies agreed within 0.13 meV per atom in nine of ten, but about one magnetic run in fifty ended in another state."}, "notes": ["A learned potential took the relaxation's first steps, and DFT finished it. No distortion of lower symmetry was looked for, except any that an order of spins or orbitals brings, so the crystal may be unstable against one.", "The values with spin–orbit coupling rest on a further run, with no atom moved and the spins started along c. All the others leave it out.", "The hull is built from a list of measured and predicted phases of these elements, in the same method. Most of those were relaxed by a learned potential and then loosely by DFT, which in a few left the potential's cell as it was.", "The energies of the metals with a U, and of O₂, F₂ and Cl₂, each have a shift that is fitted to measured formation enthalpies.", "A label such as I1 counts that element's sites, in the structure's order.", "The formation energy is relative to bcc Cs, Mo's fitted energy, solid I₂ and Cl₂'s fitted energy.", "Our list of phases has no other structure of this formula, so none was compared.", "r²SCAN+U+rVV10 can choose the wrong magnetic order, or give one to a crystal that really has none.", "With a U, an order of the d orbitals can distort a crystal far more than it really does."], "caution": "Some of these results are doubtful; see the notes after them.", "values": {"formation_energy_eV_per_atom": -1.219, "energy_above_hull_meV_per_atom": 92, "band_gap_eV": 0.38, "gap_is_direct": false, "least_direct_gap_eV": 0.46, "density_g_per_cm3": 4.59, "volume_Å3_per_atom": 37.83, "magnetic_order": "ferromagnetic", "kind_of_order_is_decided_in_this_method": false, "net_moment_μB_per_formula_unit": 2.0, "formation_energy_with_spin_orbit_eV_per_atom": -1.214, "band_gap_with_spin_orbit_eV": 0.37, "dimensions_of_bonding": 3, "is_polar": false, "nearest_neighbours_Å": {"Mo–Cl": 2.46, "Mo–I": 2.84, "Cs–Cl": 3.4}, "neighbours": {"Cs": "3 Cl (1 at 3.40, 1 at 3.54 and 1 at 4.00 Å) and 7 I at 3.77 to 4.12 Å [1 more I at 4.72 Å]", "Mo": "2 Cl at 2.46 Å (180° apart) and 4 I (2 at 2.84 and 2 at 2.85 Å) [MoCl₂I₄ octahedron]", "I1": "1 Mo at 2.85 Å and 3 Cs (1 at 3.77, 1 at 4.01 and 1 at 4.12 Å)", "I2": "1 Mo at 2.84 Å and 4 Cs at 3.78 to 4.00 Å", "Cl": "1 Mo at 2.46 Å and 3 Cs (1 at 3.40, 1 at 3.54 and 1 at 4.00 Å)"}, "lowest_mixture_of_other_formulas": [{"formula": "Cs3Mo2I9", "space_group": "P6_3/mmc", "share_of_atoms": 0.432, "formation_energy_eV_per_atom": -1.085, "structure_is_from": "the Materials Project"}, {"formula": "Cs3Mo2Cl9", "space_group": "P6_3/mmc", "share_of_atoms": 0.346, "formation_energy_eV_per_atom": -1.822, "structure_is_from": "the Materials Project"}, {"formula": "CsI3", "space_group": "Pnma", "share_of_atoms": 0.222, "formation_energy_eV_per_atom": -0.954, "structure_is_from": "the Materials Project"}], "energy_above_that_mixture_meV_per_atom": 92}, "structure": {"cell": {"a": 6.362, "b": 7.386, "c": 7.797, "alpha": 70.47, "beta": 82.85, "gamma": 81.53}, "sites": [["Cs", "2i", 0.2508, 0.2726, 0.3962], ["Mo", "1a", 0, 0, 0], ["I", "2i", 0.1918, 0.3501, 0.9004], ["I", "2i", 0.2788, 0.8122, 0.2798], ["Cl", "2i", 0.2389, 0.8798, 0.7789]], "relaxed_in": "r²SCAN+U+rVV10 (U = 2.7 eV on Mo)", "before_relaxation": {"source": "a calculated one from the Alexandria database", "space_group": "C2/m", "cell": {"a": 13.453, "b": 8.259, "c": 6.83, "beta": 98.93}, "sites": [["Cs", "4i", 0.3366, 0, 0.7102], ["Mo", "2a", 0, 0, 0], ["I", "8j", 0.0916, 0.2395, 0.7994], ["Cl", "4i", 0.1418, 0, 0.2567]]}}, "notes_on_the_results": {"notes": ["The crystal's relaxation began in space group C2/m with 9 atoms in the primitive cell, and didn't keep that symmetry.", "The magnetic order is undecided, since the lowest states are too close to rank with confidence.", "The gap depends on the order: in r²SCAN+U+rVV10 and on the same k-points, another state, with opposed spins and no net moment, has a gap that is 0.08 eV wider.", "Occupations of the d shells' natural orbitals, out of 1 for each spin, with U = 2.7 eV on Mo: Mo, majority 0.99, 0.98, 0.95, 0.47, 0.40 and minority 0.32, 0.30, 0.10 × 2, 0.08.", "The electrons with a U may settle in several states, and this is the lowest that a search found in this cell. The orbitals with a U have less symmetry than the starting structure, and the atoms were free to follow.", "The band gap is indirect, from a point near k = (0.18, 0.4, 0.52) to the zone-boundary point k = (0, 0, 0.5). Both edges of the gap belong to the majority spin. The least direct gap within one spin lies at the zone-boundary point k = (0, 0, 0.5). Here k is in the reciprocal axes of the conventional cell.", "Spin–orbit coupling changes the gap by at most a third, and on average narrows the direct gaps by under a third of the least one, so the bands are taken not to be inverted by it.", "The gap in r²SCAN+U+rVV10 may be too narrow, but a U on Mo or W can also open a gap in a crystal that is really a metal."]}, "run_times": {"relaxation_and_ground_state": ["The learned potential PET-MAD, first guess at the structure, which DFT may not use (9 atoms): 10 s on 4 vCPUs (AMD EPYC).", "r²SCAN+U+rVV10 single point, 12 runs (9 atoms): from 15 s (36 k-points, light settings) to 57 s (30 k-points, spin-polarised) on 4 vCPUs (Intel Xeon), summing to 5.7 min.", "r²SCAN+U+rVV10 single point, 48 runs (spin-polarised): from 5 s (18 atoms, 8 k-points, light settings) to 57 s (36 atoms, 15 k-points, light settings) on 16 vCPUs, summing to 12 min.", "r²SCAN+U+rVV10 search for the lowest filling of the orbitals, 3 runs (spin-polarised, light settings): from 36 s (9 atoms, 8 k-points) to 4.7 min (9 atoms, 9 k-points) on 4 vCPUs (Intel Xeon), summing to 7.0 min.", "r²SCAN+U+rVV10 relaxation, 13 runs (spin-polarised): from 21 s (18 atoms, 60 k-points, 2 steps) to 12 min (18 atoms, 120 k-points, 24 steps) on 16 vCPUs, summing to 26 min.", "r²SCAN+U+rVV10 single point with band energies, 3 runs (9 atoms, spin-polarised): from 11 s (45 k-points, bands at 20 k-points) to 29 s (120 k-points, bands at 44 k-points) on 16 vCPUs, summing to 60 s.", "r²SCAN+U+rVV10+SOC single point with band energies, 2 runs (9 atoms, 45 k-points): 55 s (bands at 20 k-points) and 59 s (with a search for the band edges over many further k-points) on 16 vCPUs (Intel Xeon).", "Together these used 12 vCPU-hours."]}}